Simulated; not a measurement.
{"formula": "Ce3Ru4Al12", "space_group": "P6_3/mmc", "property": "optical response and colour of a metal", "method": {"name": "r²SCAN", "program": "dft", "known_error": "In our tests on 21 metals, its reflectance near 633 nm missed the measured one by 4 percentage points in the median, but by 19 to 28 in copper, TiN and AuAl₂, and in an earlier test by 38 in VN."}, "notes": ["The spectrum is that of independent particles, without local fields or spin–orbit coupling. The free electrons' damping isn't calculated, but taken as 0.1 eV. The transitions between bands are smeared by 0.1 eV, and their lifetimes, which would smooth peaks and dips, are left out.", "A reflectance is a flat surface's at normal incidence, and the colour is that of its mirror reflection in daylight. They and ε are means over polarisations. The film is free-standing and has that mean ε, and the sunlight is AM1.5G. The sphere is far smaller than the wavelength, and a value for a range is a mean over photon energy.", "These are the figures of the magnetic order that is given, and can change much with that order. The plasma energy and colour can be far off if the moments are false. Correlation, which makes the electrons of a narrow f band heavier, is left out, so the real plasma energies are probably lower. r²SCAN misplaces the f levels of Ce, so the transitions from or to them are unreliable.", "The lowest plasmon is taken as the first energy at which ε₁ rises through zero with an ε₂ under 2, or under 5 if that zero is sharp. The strongest peak of energy loss can lie far higher. Over 8 eV ε₁ often grazes zero, so the plasmon can be many eV wide, and another zero could have counted. Its energy hasn't been tested against measurement.", "The remaining notes are on the crystal's structure and ground state.", "r²SCAN leaves the 4f electron of trivalent Ce at the Fermi level, which can make an insulator a metal. A partly filled 4f shell has several states in r²SCAN, and a calculation can end in one that is up to 0.1 eV per atom above the lowest.", "r²SCAN can give a metal moments that are too large, or that the real one lacks, and can choose the wrong order."], "structure": {"cell": {"a": 8.858, "c": 9.534}, "sites": [["Ce", "6h", 0.1935, 0.387, 0.25], ["Ru", "2a", 0, 0, 0], ["Ru", "6g", 0.5, 0, 0], ["Al", "2b", 0, 0, 0.25], ["Al", "4f", "1/3", "2/3", 0.0028], ["Al", "6h", 0.5618, 0.1236, 0.25], ["Al", "12k", 0.162, 0.324, 0.5777]], "relaxed_in": "r²SCAN", "starting_structure": "a measured one from the Crystallography Open Database"}, "values": {"unscreened_plasma_energy_of_free_electrons_eV": 1.31, "least_unscreened_plasma_energy_over_polarisations_eV": 0.71, "polarisation_of_plasmon_and_onset": "across c", "lowest_plasmon_eV": 16.22, "interband_onset_eV": null, "reflectance_percent": {"450 nm": 47, "550 nm": 50, "633 nm": 50, "650 nm": 51}, "permittivity_at_633_nm": {"ε1": 4.6, "ε2": 20}, "interband_ε2": {"0.5 eV": 46, "0.75 eV": 35, "1 eV": 34, "1.25 eV": 30, "1.5 eV": 27, "2 eV": 20, "3 eV": 14, "5 eV": 11}, "colour_CIELAB": {"L*": 76, "a*": -1, "b*": 3, "C*": 3}, "sunlight_absorbed_by_an_opaque_piece_percent": 47, "daylight_through_a_10_nm_film_percent": 24, "width_of_hyperbolic_range_eV": 0.0, "absorption_of_a_small_sphere_in_water_um2_per_um3": {"400 to 700 nm": 13, "700 to 1350 nm": 4.5}, "mean_interband_ε2_from_800_to_2500_nm": 33}, "ground_state": {"method": "r²SCAN", "program": "dft", "energy_above_hull_meV_per_atom": 0, "magnetic_order": "antiferromagnetic"}, "notes_on_the_results": {"notes": ["The free electrons' plasma energy is 1.31 eV (1.5 across c and 0.7 along c). The plasmon is given for light polarised across c, where the crystal conducts best. With the transitions between bands, the lowest plasmon lies at 16.22 eV, where that polarisation's ε₁ rises through zero and ε₂, with the free electrons' part, is 0.47.", "For light polarised across c, the ε₂ of the transitions between bands is already over 1 at 0.3 eV, the lowest energy that is looked at, so no onset is given. A clear window, in which it stays under 1 just above the plasmon, is looked for only where the plasmon lies under 5 eV.", "At 633 nm, depending on the polarisation, it reflects 52% across c and 46% along c, a contrast of 6 points.", "The absorption of a small sphere of it in water has no strong, clear peak between 0.5 and 5 eV, but rises to 45 μm² per μm³ by 5 eV. The sphere's plasmon needs ε₁ near −3.5 and a small ε₂.", "From 4.40 eV to 5.28 eV, ε₁ is negative for one polarisation and positive for another, and that is the widest of several such stretches. But to count as hyperbolic it has to be larger in size than ε₂ in both, and no such range is 0.05 eV wide. Within that stretch it comes nearest at 4.96 eV, where ε is −1.2 + 11i across c and 1.3 + 12i along c."]}, "run_times": {"this_property": ["r²SCAN single point with independent-particle optics (38 atoms, 6×6×6 k-mesh, 303 empty bands, k·p interpolation between the k-points, spin-polarised): 7.2 h on 16 vCPUs (AMD EPYC)."]}}